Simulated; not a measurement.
{"formula": "V5Al2", "space_group": "C2/m", "property": "altermagnetism and spin splitting", "method": {"name": "r²SCAN", "program": "dft", "known_error": "Its classing of a given order agreed with a second analysis for all 137 antiferromagnets in our tests, so it is as sure as the calculated order and structure."}, "notes": ["In the calculated order, spins are opposed in all of the V2–V2 pairs at 2.60 Å and in all of the V2–V3 pairs at 2.61 Å. An element's sites are numbered as they come in the structure. The real crystal's pattern can be another.", "The remaining notes are on the crystal's structure and ground state.", "r²SCAN can give a metal moments that are too large, or that the real one lacks, and can choose the wrong order."], "structure": {"cell": {"a": 9.171, "b": 3.224, "c": 6.75, "beta": 97.73}, "sites": [["V", "2a", 0, 0, 0], ["V", "4i", 0.1469, 0, 0.4209], ["V", "4i", 0.3057, 0, 0.8679], ["Al", "4i", 0.4182, 0, 0.284]], "relaxed_in": "r²SCAN", "starting_structure": "a calculated one from the Alexandria database"}, "values": {"is_altermagnet": false, "largest_spin_moment_within_a_sphere_μB": 1.27}, "ground_state": {"method": "r²SCAN", "program": "dft", "energy_above_hull_meV_per_atom": 88, "magnetic_order": "antiferromagnetic"}, "notes_on_the_results": {"notes": ["It isn't an altermagnet, since an inversion takes one spin's atoms to the other's, which makes the two spins' bands the same at every k-point. None of the orders that were searched is one."]}}